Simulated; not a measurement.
{"material": "amorphous Hf₈₆La₁₄ oxide", "family": "amorphous high-κ oxides", "design": {"base": "Hf", "second": "La", "second_percent": 14, "third": null, "third_percent": 0, "fourth": null, "fourth_percent": 0, "nitrogen": 0}, "nominal_atomic_percent": {"Hf": 29.35, "La": 4.78, "O": 65.87}, "method": "One cell of this glass, which learned potentials quenched from the melt and DFT then relaxed. One cell's values scatter about the glass's. Springs kept the hot anions from pairing. So fast a quench leaves more disorder than a real glass has, and the composition may really crystallise or unmix. VASP then calculated the cells in r²SCAN+rVV10 at one k-point, without spin. A cell counts as relaxed if no force is over 0.15 eV/Å. A learned potential proposes how the ions follow a strain or a field, and directions in which it slides are pinned. That can leave one cell's modulus a fifth too high. The moduli are Voigt's averages, an upper bound. Neighbours are counted within 1.32 times the cation's usual distance to its three nearest anions, and their means are over the cations. The mean bond length averages each kind of bond's median. The formation energy is from the elements' crystals and molecules, whose runs had their own cutoff and k-meshes, with no correction. The electrons' responses are plain r²SCAN's. The spectrum is of independent electrons on a finer mesh, with the empty bands raised by HSE06's shift. Tauc's line is fitted where α is 30,000 to 200,000 per cm, and no gap is given where it ends well below the cells' lowest transitions. The index is at 633 nm, from ε∞ in a finite field, with that spectrum's dispersion.", "check_against_measurements": {"summary": "Against measurements on dense films and bulk glasses of oxides and oxynitrides, this method's mean error, and its root-mean-square error in a change, were: density 1% low and 5% (45 cases); Young's modulus 18% low and 21% (29 cases); index 1% high and 3% (34 cases); dielectric constant κ 3% low and 37% (76 cases); Tauc gap 13% low and 23% (31 cases, and 1 with no value). Over amorphous materials of all sorts, they were 1% high and 2% for 50 bond lengths, and 1% high and 13% for 53 coordination numbers. No formation energy or thermal conductivity was compared.", "properties": {"density": {"bar": "met", "least_change_taken_as_resolved": "12%"}, "Young's modulus": {"bar": "missed, with an error in a change of 21% (23% among films), against a bar of 11% and 64% for predicting no change", "least_change_taken_as_resolved": "26%"}, "refractive index": {"bar": "missed, with an error in a change of 4.1% among films, against a bar of 3.5% and 19% for predicting no change", "least_change_taken_as_resolved": "7%"}, "dielectric constant κ": {"bar": "missed, with an error in a change of 37% (45% among films), against a bar of 15% and 90% for predicting no change", "least_change_taken_as_resolved": "57%"}, "Tauc gap": {"bar": "missed, with an error in a change of 23%, against a bar of 9% and 39% for predicting no change", "least_change_taken_as_resolved": "26%"}, "mean bond length": {"bar": "missed, with an error in a change of 2.7% among films, against a bar of 2% and 22% for predicting no change", "least_change_taken_as_resolved": "4%"}, "mean coordination number": {"bar": "missed, with an error in a change of 13% (15% among films), against a bar of 10% and 69% for predicting no change", "least_change_taken_as_resolved": "17%"}}}, "atoms_in_the_cell": {"Hf": 29, "La": 4, "O": 64}, "density_g_per_cm3": 8.72, "youngs_modulus_gpa": 140.618, "mean_coordination": 6.182, "mean_bond_length_angstrom": 2.136, "formation_energy_ev_per_atom": -3.737, "static_dielectric_constant": 16.688, "refractive_index": 2.051, "tauc_gap_ev": 5.652, "bulk_modulus_gpa": 108.645, "shear_modulus_gpa": 54.745, "electronic_dielectric_constant": 4.089, "hse06_gap_between_levels_at_gamma_ev": 5.489, "failures": [], "structure_from_the_learned_potential": {"cubic_cell_side_angstrom": 10.919, "positions_angstrom": {"Hf": [[9.772, 0.315, 8.119], [1.135, 4.571, 0.494], [9.667, 7.941, 8.741], [0.359, 6.779, 4.295], [5.101, 10.19, 0.134], [8.559, 7.82, 5.472], [3.62, 5.971, 10.175], [0.641, 9.447, 6.048], [4.276, 5.027, 6.905], [1.665, 2.222, 2.808], [10.306, 1.838, 0.501], [8.322, 9.577, 0.315], [3.633, 8.121, 6.183], [0.419, 7.761, 0.903], [2.56, 9.392, 2.865], [1.089, 5.219, 7.61], [6.786, 6.791, 0.218], [8.758, 4.772, 9.476], [6.912, 2.367, 7.349], [4.503, 1.453, 4.247], [10.212, 3.736, 5.274], [10.055, 10.284, 3.277], [7.474, 10.919, 5.163], [8.967, 4.858, 2.079], [1.642, 2.083, 6.665], [6.69, 4.509, 4.747], [6.124, 7.898, 8.234], [4.266, 0.277, 7.456], [5.908, 9.02, 2.996]], "La": [[1.69, 10.084, 9.576], [7.04, 1.737, 1.926], [3.759, 2.56, 10.019], [3.653, 5.215, 2.693]], "O": [[9.436, 9.965, 5.354], [2.625, 3.862, 6.894], [7.749, 6.079, 5.419], [5.142, 9.39, 7.103], [5.423, 1.622, 8.474], [7.199, 6.295, 9.096], [8.94, 7.636, 10.617], [1.726, 9.453, 1.018], [5.2, 6.877, 6.777], [3.333, 4.25, 0.569], [8.667, 0.698, 0.433], [10.532, 5.909, 1.205], [8.275, 3.253, 5.605], [0.95, 10.078, 4.091], [6.744, 10.27, 1.439], [3.985, 10.442, 9.446], [3.449, 2.96, 3.417], [5.906, 3.884, 6.632], [3.258, 1.152, 5.819], [9.171, 2.94, 1.933], [0.68, 5.261, 5.6], [6.524, 8.846, 10.216], [7.041, 8.986, 4.727], [1.422, 2.419, 0.699], [10.485, 7.621, 6.236], [2.557, 1.322, 8.307], [9.936, 9.294, 1.518], [0.534, 8.045, 9.846], [8.451, 0.593, 3.557], [0.696, 2.443, 4.647], [0.307, 0.575, 6.687], [10.859, 0.958, 9.638], [4.472, 7.56, 9.37], [1.844, 7.949, 5.216], [4.716, 5.209, 4.791], [5.807, 0.98, 6.015], [9.763, 7.962, 3.751], [4.168, 8.588, 4.165], [7.163, 4.924, 2.855], [1.484, 7.512, 2.765], [5.092, 1.213, 0.535], [10.243, 3.779, 10.561], [3.0, 0.491, 3.029], [10.808, 9.487, 7.958], [7.85, 5.064, 0.329], [2.532, 9.632, 7.054], [4.498, 4.636, 8.909], [1.812, 4.786, 9.441], [5.008, 6.184, 0.773], [2.063, 6.479, 0.497], [9.909, 5.15, 3.843], [8.165, 0.779, 6.999], [8.041, 8.253, 7.416], [8.858, 9.895, 9.327], [5.833, 0.035, 3.635], [1.418, 4.282, 2.516], [8.076, 3.114, 8.769], [0.038, 3.381, 7.183], [6.055, 2.683, 3.868], [2.702, 6.478, 7.244], [0.047, 0.917, 2.257], [4.314, 9.182, 1.656], [7.14, 7.827, 1.888], [10.126, 5.893, 8.433]]}}, "structure_relaxed_by_dft": {"cubic_cell_side_angstrom": 10.876, "positions_angstrom": {"Hf": [[9.773, 0.178, 8.048], [1.177, 4.739, 0.588], [9.491, 7.843, 8.782], [0.361, 6.328, 3.996], [5.126, 10.348, 0.009], [8.513, 7.59, 5.199], [3.682, 5.972, 10.308], [0.663, 9.196, 5.852], [4.284, 4.98, 7.035], [1.678, 2.437, 2.923], [10.264, 2.029, 0.462], [8.283, 9.607, 0.433], [3.63, 7.952, 6.016], [0.226, 7.838, 0.891], [2.464, 9.435, 2.684], [1.111, 5.116, 7.656], [6.669, 6.929, 0.033], [8.782, 4.767, 9.477], [6.909, 2.23, 7.397], [4.463, 1.456, 4.258], [10.075, 3.599, 5.43], [10.03, 10.629, 3.264], [7.378, 10.724, 5.14], [8.742, 5.182, 2.191], [1.615, 1.983, 6.69], [6.658, 4.392, 4.896], [6.26, 8.034, 8.052], [4.252, 0.2, 7.405], [5.789, 9.033, 2.851]], "La": [[1.644, 9.939, 9.406], [7.02, 1.899, 1.893], [3.623, 2.653, 9.925], [3.894, 5.296, 2.832]], "O": [[9.374, 9.766, 5.059], [2.654, 3.759, 7.02], [7.896, 5.789, 5.64], [5.193, 9.346, 6.893], [5.405, 1.435, 8.531], [7.61, 6.572, 8.977], [9.024, 7.691, 10.801], [1.531, 9.576, 0.913], [5.209, 6.839, 6.88], [3.375, 4.34, 0.686], [8.752, 0.712, 0.604], [10.512, 5.909, 1.275], [8.143, 3.064, 5.765], [0.951, 10.052, 4.017], [6.659, 10.392, 1.415], [3.952, 10.109, 9.304], [3.441, 3.071, 3.602], [5.773, 3.683, 6.683], [3.241, 1.107, 5.823], [8.952, 3.203, 1.601], [0.539, 5.149, 5.675], [6.596, 9.076, 10.027], [6.987, 8.797, 4.502], [1.401, 2.663, 0.842], [10.444, 7.487, 5.661], [2.552, 1.184, 8.314], [9.8, 9.311, 1.817], [0.452, 7.993, 9.772], [8.321, 0.785, 3.675], [0.704, 2.396, 4.757], [0.348, 0.412, 6.632], [10.784, 0.985, 9.579], [5.046, 7.247, 9.537], [1.899, 7.615, 5.102], [4.75, 5.274, 4.977], [5.785, 0.954, 5.998], [9.341, 6.923, 3.413], [4.084, 8.46, 3.937], [6.941, 5.043, 3.001], [1.27, 7.682, 2.707], [4.994, 1.388, 0.467], [10.35, 3.9, 10.389], [2.911, 0.628, 3.015], [10.658, 9.219, 7.72], [7.773, 5.223, 0.303], [2.548, 9.445, 6.871], [4.575, 4.611, 9.019], [1.908, 4.793, 9.508], [5.033, 6.249, 0.975], [2.062, 6.653, 0.46], [9.936, 4.516, 3.704], [8.119, 0.592, 6.998], [8.078, 8.313, 7.158], [8.953, 9.819, 9.394], [5.747, 10.869, 3.673], [1.528, 4.658, 2.74], [7.999, 3.117, 8.816], [0.063, 3.248, 7.309], [6.012, 2.701, 3.857], [2.713, 6.41, 7.313], [0.024, 1.263, 2.314], [4.217, 9.345, 1.47], [7.089, 7.979, 1.678], [10.156, 5.876, 8.372]]}}, "run_times": ["melt and quench on the learned potential PET-MAD-S 1.6 (with VASP's single points, to correct its pressure), 5 runs (97 to 102 atoms): 3,233 to 7,321 s each on 4 vCPUs (AMD EPYC, Intel Xeon).", "r²SCAN+rVV10 relaxation in VASP, 6 runs (97 to 102 atoms): 365 to 2,176 s each on 16 vCPUs (AMD EPYC, Intel Xeon).", "r²SCAN response to a field in VASP, 4 runs (97 to 102 atoms): 1,762 to 3,338 s each on 16 vCPUs (AMD EPYC, Intel Xeon).", "r²SCAN+rVV10 force constants in VASP, 4 runs (97 to 102 atoms): 677 to 1,213 s each on 16 vCPUs (AMD EPYC, Intel Xeon).", "r²SCAN+rVV10 elastic constants in VASP, 6 runs (97 to 102 atoms): 1,070 to 2,039 s each on 16 vCPUs (AMD EPYC).", "HSE06 levels in VASP, 4 runs (97 to 102 atoms): 234 to 389 s each on 16 vCPUs (AMD EPYC, Intel Xeon).", "r²SCAN optical spectrum in VASP, 4 runs (97 to 102 atoms): 599 to 1,291 s each on 16 vCPUs (AMD EPYC, Intel Xeon).", "melt and quench on the learned potential PET-MAD-S 1.6 (100 atoms): 3,372 s on 4 vCPUs (Intel Xeon)."]}